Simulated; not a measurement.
{"material": "P6₃/mmc La(0001) on P6₃/mmc Ti₃Al(0001)", "family": "joints between two conductors", "design": {"substrate": "Ti3Al", "film": "La", "fit": 1}, "method": "One abrupt interface between two stoichiometric slabs in vacuum, at 0 K, with the film strained to the substrate. Indices are on the axes of each space group's standard setting. Each crystal was relaxed beforehand in r²SCAN+rVV10 in VASP. The learned potential PET-MAD ranked its faces and endings, and with D3 chose the arrangement, and but for magnetic metals and some other magnets set the film's thinning and inner displacements and each slab's far face, which DFT holds as they are. r²SCAN+rVV10 in our DFT code (PAW, 480 eV, dipole correction) relaxed up to 6 Å on each side of the interface, and the same atoms of each slab alone, for up to three pairs of endings. The values are those of the pair with the highest work of separation less the cost of its two cuts, which is the potential's less what the bare slabs gain in DFT.", "check_against_measurements": {"summary": "The works were compared with published values for 30 pairs. The 6 pairs of solid elements, whose values rest on estimated surface energies, were 0.27 J/m² off (root mean square), but the 24 of a metal on a carbide, nitride or boride, mostly measured as liquid drops and then raised by 28% (the median by which the solid metals' calculated surface energies exceed their liquids' measured surface tensions), were 1.3 J/m² too high on average, and their differences hardly beat predicting none (1.15 against 1.26 J/m²). The work functions of 41 faces, nearly all of elements, were 0.31 eV off, and 0.11 eV too low on average. Works between other compounds, and the distance, are unchecked. About a fifth of the library was added after this comparison: most of its magnets, ordered alloys and semimetals, every crystal of over 24 atoms, and those with Pr, Nd or a noble gas.", "properties": {"work of separation": {"bar": "missed, with an error in a change of 1.18 J/m², against a bar of 0.45 and 1.44 for predicting no change", "least_change_taken_as_resolved": "1.45 J/m²"}, "contact potential": {"bar": "missed, with an error in a change of 0.41 eV, against a bar of 0.30 and 0.82 for predicting no change", "least_change_taken_as_resolved": "0.45 eV"}}}, "warnings": ["Nothing tests how far the two crystals would react in time, or whether this interface could be grown. Other faces, endings or oxygen contents can give very different values."], "caution": "Some of these results are doubtful; see the notes after them.", "substrate": {"formula": "Ti3Al", "space_group": "P6_3/mmc", "lattice_lengths_A": [5.74, 5.74, 4.624], "face": "(0001)", "cells_in_the_ending": 1, "outer_planes_before_relaxing": "Ti₃Al, Ti₃Al at 2.3 Å", "on_the_relaxed_bare_face": "each element's outermost atom lies at a depth of 0.0 Å for Al and 0.1 Å for Ti", "bare_work_function_eV": 4.35}, "film": {"formula": "La", "space_group": "P6_3/mmc", "lattice_lengths_A": [3.75, 3.75, 11.956], "face": "(0001)", "cells_in_the_ending": 1, "outer_planes_before_relaxing": "La, La at 3.0 Å", "note": "The lattice lengths are the unstrained crystal's, and the bare levels the strained film's.", "bare_work_function_eV": 3.35}, "fit": "7 cells of La(0001) on 3 of Ti₃Al(0001), with [1-540] along [1-100], in 85.6 Å² and 88 atoms; the film is strained by +0.2% and +0.2% in the plane and −0.1% along its normal", "values": {"work_of_separation_J_per_m2": 2.61, "shortest_distance_across_A": 2.91, "contact_potential_eV": -1.0}, "standard_errors": {}, "definitions": {"work_of_separation_J_per_m2": "The energy to part the interface into two relaxed slabs, with the film still strained.", "shortest_distance_across_A": "The shortest distance between an atom of the substrate and one of the film.", "contact_potential_eV": "The film's work function less the substrate's, on the bare faces that join."}, "search": ["the learned potential PET-MAD, with D3's dispersion, relaxed 32 placings, and has a work of separation of 2.71 J/m² for this one", "Ti₃Al ends, before relaxing and in one cell of its face, in Ti₃Al, Ti₃Al at 2.3 Å", "La ends, before relaxing and in one cell of its face, in La, La at 3.0 Å"], "other_endings": [], "bonding": "shortest distance across 2.91 Å (La–Ti, the film's atom first); contacts within 1.17 times their covalent radii and 0.7 Å of both atoms' shortest: La–Ti 14.0 per nm² at 2.91–3.42 Å, La–Al 8.2 per nm² at 3.03–3.48 Å", "structure": {"cell_A": [[0.0, 9.943, 0.0], [-8.611, -4.971, 0.0], [0.0, 0.0, 33.6]], "symbols": "Ti Ti Ti Al Ti Ti Ti Al Ti Ti Ti Al Ti Ti Ti Al Ti Ti Ti Al Ti Ti Ti Al Ti Ti Ti Al Ti Ti Ti Al Ti Ti Ti Al Ti Ti Ti Al Ti Ti Ti Al Ti Ti Ti Al Ti Ti Ti Al Ti Ti Ti Al Ti Ti Ti Al La La La La La La La La La La La La La La La La La La La La La La La La La La La La", "substrate_atoms": 60, "positions_from_the_learned_potential_A": [[-4.22, 0.87, 6.63], [-2.87, 3.21, 6.63], [-1.53, 0.88, 6.63], [-5.74, 3.31, 6.53], [-4.32, 4.13, 8.85], [-5.74, 1.68, 8.86], [-7.15, 4.13, 8.86], [-2.87, 1.66, 8.91], [-4.28, 0.85, 11.2], [-2.87, 3.28, 11.2], [-1.46, 0.85, 11.2], [-5.74, 3.31, 11.2], [-4.32, 4.12, 13.53], [-5.75, 1.7, 13.54], [-7.14, 4.15, 13.53], [-2.88, 1.66, 13.49], [-4.3, 0.8, 15.78], [-2.89, 3.26, 15.8], [-1.52, 0.82, 15.74], [-5.76, 3.34, 15.87], [-7.09, 5.85, 6.63], [-5.74, -1.76, 6.63], [-4.4, 5.85, 6.63], [-0.0, 3.31, 6.53], [-7.2, -0.84, 8.85], [-8.61, -3.29, 8.86], [-1.41, 4.13, 8.86], [-5.74, -3.31, 8.91], [-7.15, 5.82, 11.2], [-5.74, -1.69, 11.2], [-4.34, 5.82, 11.2], [-0.0, 3.31, 11.2], [-7.2, -0.84, 13.55], [-8.61, -3.28, 13.54], [-1.4, 4.12, 13.53], [-5.74, -3.31, 13.5], [-7.16, -4.11, 15.82], [-5.7, -1.72, 15.81], [-4.28, 5.79, 15.73], [-0.01, 3.32, 15.89], [-1.35, 5.85, 6.63], [-0.0, 8.18, 6.63], [-7.27, 0.88, 6.63], [-2.87, 8.28, 6.53], [-1.45, 9.1, 8.85], [-2.87, 6.66, 8.86], [-4.28, -0.84, 8.86], [-8.61, 1.66, 8.91], [-1.41, 5.82, 11.2], [-8.61, 3.28, 11.2], [-7.21, 0.85, 11.2], [-2.87, 8.29, 11.2], [-1.45, -0.83, 13.48], [-2.86, 6.63, 13.48], [-4.3, -0.84, 13.5], [-8.59, 1.66, 13.48], [-1.38, 5.84, 15.72], [-0.03, 8.3, 15.7], [-7.21, 0.89, 15.83], [-2.85, 8.25, 15.66], [-3.39, 1.95, 27.07], [-5.01, 3.37, 24.31], [-5.49, 0.67, 21.22], [-4.35, 2.08, 18.59], [-5.85, -0.89, 27.07], [-7.47, 0.53, 24.31], [-7.95, -2.16, 21.3], [-6.74, -0.8, 18.6], [-2.16, 8.34, 27.07], [-3.78, -0.18, 24.31], [-4.24, 7.08, 21.18], [-3.05, -1.4, 18.62], [-8.31, -3.73, 27.07], [-1.32, 2.66, 24.31], [-1.76, -0.02, 21.15], [-0.67, 1.38, 18.51], [-4.62, 5.5, 27.07], [-6.24, -3.02, 24.31], [-6.68, 4.22, 21.19], [-5.39, 5.66, 18.46], [-0.93, 4.79, 27.07], [-2.55, 6.21, 24.31], [-3.01, 3.52, 21.27], [-1.64, 5.06, 18.46], [-7.08, 2.66, 27.07], [-0.09, 9.05, 24.31], [-0.55, 6.35, 21.2], [-7.96, 2.85, 18.51]], "relaxed_positions_A": [[-4.22, 0.87, 6.63], [-2.87, 3.21, 6.63], [-1.53, 0.88, 6.63], [-5.74, 3.31, 6.53], [-4.32, 4.13, 8.85], [-5.74, 1.68, 8.86], [-7.15, 4.13, 8.86], [-2.87, 1.66, 8.91], [-4.28, 0.85, 11.2], [-2.87, 3.28, 11.2], [-1.46, 0.85, 11.2], [-5.74, 3.31, 11.2], [-4.33, 4.11, 13.52], [-5.76, 1.68, 13.53], [-7.13, 4.14, 13.52], [-2.88, 1.65, 13.49], [-4.32, 0.8, 15.73], [-2.9, 3.27, 15.78], [-1.55, 0.84, 15.79], [-5.75, 3.31, 15.88], [-7.09, 5.85, 6.63], [-5.74, -1.76, 6.63], [-4.4, 5.85, 6.63], [-0.0, 3.31, 6.53], [-7.2, -0.84, 8.85], [-8.61, -3.29, 8.86], [-1.41, 4.13, 8.86], [-5.74, -3.31, 8.91], [-7.15, 5.82, 11.2], [-5.74, -1.69, 11.2], [-4.34, 5.82, 11.2], [0.0, 3.31, 11.2], [-7.19, -0.86, 13.56], [-8.63, -3.29, 13.55], [-1.39, 4.14, 13.54], [-5.74, -3.31, 13.5], [-7.13, -4.15, 15.79], [-5.7, -1.75, 15.83], [-4.28, 5.77, 15.72], [-0.01, 3.31, 15.92], [-1.35, 5.85, 6.63], [-0.0, 8.18, 6.63], [-7.27, 0.88, 6.63], [-2.87, 8.28, 6.53], [-1.45, 9.1, 8.85], [-2.87, 6.66, 8.86], [-4.28, -0.84, 8.86], [-8.61, 1.66, 8.91], [-1.41, 5.82, 11.2], [-8.61, 3.28, 11.2], [-7.21, 0.85, 11.2], [-2.87, 8.29, 11.2], [-1.46, -0.81, 13.5], [-2.83, 6.63, 13.49], [-4.31, -0.86, 13.51], [-8.6, 1.66, 13.5], [-1.37, 5.85, 15.77], [-0.02, 8.33, 15.72], [-7.21, 0.88, 15.82], [-2.86, 8.27, 15.69], [-3.42, 1.49, 27.24], [-5.04, 2.91, 24.48], [-5.41, 0.51, 21.37], [-4.19, 1.91, 18.52], [-5.88, -1.35, 27.24], [-7.5, 0.07, 24.48], [-7.81, -2.34, 21.52], [-6.7, -0.8, 18.61], [-2.19, 7.88, 27.24], [-3.81, -0.64, 24.48], [-4.17, 6.89, 21.41], [-2.98, -1.56, 18.71], [-8.34, -4.19, 27.24], [-1.35, 2.2, 24.48], [-1.62, -0.18, 21.45], [-0.41, 1.17, 18.61], [-4.65, 5.04, 27.24], [-6.27, -3.48, 24.48], [-6.56, 4.06, 21.44], [-5.4, 5.61, 18.4], [-0.96, 4.33, 27.24], [-2.58, 5.75, 24.48], [-2.89, 3.35, 21.57], [-1.65, 4.82, 18.57], [-7.11, 2.2, 27.24], [-0.12, 8.59, 24.48], [-0.49, 6.18, 21.38], [-7.89, 2.61, 18.53]], "largest_force_eV_per_A": 0.066}, "notes_on_the_results": {"warnings": ["The joined cell has rearranged, moving an atom of La in La by 1.4 Å, and another search could end elsewhere."]}, "run_times": ["structure search with the learned potential PET-MAD and D3 (88 atoms): 112 s on 16 vCPUs (AMD EPYC).", "r²SCAN+rVV10 relaxation of a slab in our DFT code, 2 runs (28 to 88 atoms): 91 to 1,277 s each on 16 vCPUs (AMD EPYC).", "r²SCAN+rVV10 single point of a slab in our DFT code, 2 runs (28 to 88 atoms): 156 to 627 s each on 16 vCPUs (AMD EPYC).", "r²SCAN+rVV10 relaxation of a slab in our DFT code (60 atoms): 59 s on 16 vCPUs (AMD EPYC).", "r²SCAN+rVV10 single point of a slab in our DFT code (60 atoms): 81 s on 16 vCPUs (AMD EPYC)."]}